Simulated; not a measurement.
{"formula": "ScS", "space_group": "Fm-3m", "property": "lattice thermal conductivity", "of": {"temperature_K": 300}, "method": {"name": "the phonons' Boltzmann equation with three-phonon, four-phonon and isotope scattering but none by electrons, and wave-like tunnelling between branches, on forces from r²SCAN", "program": "The DFT code, phono3py 4.13 and FourPhonon 1.3, with our own scripts for the force constants", "known_error": "In our test on six metals, against the lattice's part in published calculations that have the electrons' scattering, three came within 15% and three were about 2 to 4 times too high, and four carbides and nitrides that we checked for their high values were 4 to 9 times too high."}, "notes": ["The conductivity is a mean over directions, for the perfect lattice as it is at 0 K, whether or not that survives to this temperature.", "The force constants were fitted to the forces in 72 randomly displaced supercells, without the long-range forces of Born charges, which need a gap.", "In r²SCAN the crystal has no gap, or one of under 0.1 eV. Heat that electrons carry, which is most of a good metal's, is left out, and so is their scattering of phonons. In our test, InAs, InSb and black phosphorus, whose calculated gaps are under 0.1 eV, came within 13% of their measured conductivities. Cu, TiC and θ-TaN came within 15% of the lattice's part in published calculations that have that scattering, but W was 4 times as high. Al was about 2 to 3.5 times as high as published even without it.", "The strongest bonds set the cubic forces' share, which says little of a loosely held atom.", "The carriers' medians are weighted by the heat that each mode carries, and that of the free path needn't be the product of the other two. These medians follow whichever modes still carry the heat, so more scattering can raise them.", "Branches are counted from the lowest at each wavevector.", "The phonons' mesh has 9,261 wavevectors, and a listed mode's share of the heat is that of all its equivalent wavevectors together. The modes nearest Γ also stand for the longer waves that the mesh misses, so their shares, and those of the lowest frequencies, depend on the mesh. The four-phonon rates are sampled at random, so the lifetime and share of a mode that is scattered mostly that way can be far off.", "The grains' walls are taken to scatter every phonon.", "The heat capacity and the diffusivity too are the vibrations' alone.", "The supercells' electrons are smeared by 0.2 eV, which weakens any anomaly that comes from the Fermi surface.", "Wavevectors q are in the reciprocal axes of the conventional cell.", "The remaining notes are on the crystal's structure and ground state.", "A real form can lie above another if it is made at high pressure or temperature. DFT can also misrank two forms, as r²SCAN puts rutile above anatase, and hcp Co above bcc."], "caution": "Some of these results are doubtful; see the notes after them.", "values": {"conductivity_W_per_m_K": 48, "isotopically_pure_conductivity_W_per_m_K": 48, "conductivity_in_100_nm_grains_W_per_m_K": 15, "lattice_thermal_diffusivity_mm2_per_s": 23, "isochoric_heat_capacity_MJ_per_m3_K": 2.11, "heat_carriers": {"median_free_path_nm": 320, "median_speed_km_per_s": 4.1, "median_lifetime_ps": 75, "percent_of_heat_capacity_that_carries_half_the_heat": 1.7}, "frequency_below_which_heat_is_carried_cm-1": {"50%": 87, "90%": 124}, "percent_of_heat_by_frequency_cm-1": {"0 to 40": 8, "40 to 60": 6, "60 to 80": 23, "80 to 100": 33, "100 to 120": 18, "120 to 140": 8, "over 140": 4}, "percent_of_heat_by_branch": {"1": 48, "2": 31, "3": 21, "4": 0, "5": 0, "6": 0}, "modes_that_carry_the_most_heat": [{"branch": 3, "at": "q = (1/21, 1/21, 1/21)", "equivalent_wavevectors": 8, "frequency_cm-1": 32, "speed_km_per_s": 6.2, "lifetime_ps": 230, "percent_of_heat": 3.4}, {"branch": 1, "at": "q = (2/7, 4/21, 2/21)", "equivalent_wavevectors": 48, "frequency_cm-1": 84, "speed_km_per_s": 4.4, "lifetime_ps": 95, "percent_of_heat": 2.6}, {"branch": 2, "at": "q = (5/21, 1/7, 1/21)", "equivalent_wavevectors": 48, "frequency_cm-1": 86, "speed_km_per_s": 5.7, "lifetime_ps": 60, "percent_of_heat": 2.6}, {"branch": 3, "at": "q = (1/7, 1/7, 1/21)", "equivalent_wavevectors": 24, "frequency_cm-1": 87, "speed_km_per_s": 6.5, "lifetime_ps": 81, "percent_of_heat": 2.6}, {"branch": 3, "at": "q = (2/21, 2/21, 2/21)", "equivalent_wavevectors": 8, "frequency_cm-1": 65, "speed_km_per_s": 6.3, "lifetime_ps": 220, "percent_of_heat": 2.4}, {"branch": 1, "at": "q = (1/3, 1/7, 1/21)", "equivalent_wavevectors": 48, "frequency_cm-1": 78, "speed_km_per_s": 3.5, "lifetime_ps": 130, "percent_of_heat": 2.4}, {"branch": 3, "at": "q = (1/7, 1/21, 1/21)", "equivalent_wavevectors": 24, "frequency_cm-1": 75, "speed_km_per_s": 7.6, "lifetime_ps": 47, "percent_of_heat": 2.0}, {"branch": 2, "at": "q = (2/7, 2/21, 0)", "equivalent_wavevectors": 24, "frequency_cm-1": 76, "speed_km_per_s": 5.2, "lifetime_ps": 97, "percent_of_heat": 1.9}], "heat_capacity_weighted_anharmonic_linewidth_percent_of_frequency": 1.6, "cubic_forces_at_classical_thermal_displacements_percent_of_harmonic": 18, "four_phonon_percent_of_heat_carrying_phonons_scattering": 41, "tunnelling_percent_of_conductivity": 0}, "structure": {"cell": {"a": 5.209}, "sites": [["Sc", "4a", 0, 0, 0], ["S", "4b", 0.5, 0.5, 0.5]], "relaxed_in": "r²SCAN", "starting_structure": "a calculated one from the Materials Project"}, "ground_state": {"method": "r²SCAN", "program": "dft", "energy_above_hull_meV_per_atom": 16, "magnetic_order": "none"}, "notes_on_the_results": {"notes": ["Its phonons live so long that scattering by electrons, which is left out, may well dominate. So the conductivity may be several times too high, and fall too fast with temperature.", "The conductivity would be 104% higher without four-phonon scattering, and 2% lower in the relaxation-time approximation. The rise without four-phonon scattering is more than those collisions' share suggests, partly since it rests on modes with little other scattering, which are sampled coarsely.", "Our own correction for the longest sound waves, which phono3py's mesh samples poorly, gives 4% of the conductivity.", "A separate calculation of its harmonic spectrum, by frozen waves, found no imaginary mode at its own wavevectors.", "The remaining notes are on the crystal's structure and ground state.", "The crystal lies 16 meV per atom above another structure of this formula, one built by analogy with a form of ScTe, in space group P6_3/mmc."]}, "run_times": {"this_property": ["Drawing of randomly displaced supercells: 1 s on 4 vCPUs (AMD EPYC).", "r²SCAN single point, 72 runs: from 7 s (20 atoms, 49 k-points) to 1.9 min (30 atoms, 120 k-points) on 16 vCPUs, summing to 19 min.", "r²SCAN single point, 4 runs: from 28 s (16 atoms, 56 k-points) to 38 s (18 atoms, 48 k-points) on 4 vCPUs (Intel Xeon), summing to 2.1 min.", "phono3py and FourPhonon, phonon Boltzmann transport with three-phonon scattering and randomly sampled four-phonon processes, after a fit of force constants to given forces (2 atoms, 9,261 three-phonon q-points): 80 s on 16 vCPUs (AMD EPYC).", "Together these used 5.7 vCPU-hours."]}}